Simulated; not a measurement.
{"material": "amorphous ZrSiO₄", "defect": "C in place of Si", "method": "These results are calculated by density functional theory, in the hybrid HSE06 unless a key names another functional. The film is modelled by 6 periodic cells, with no surface, which were chosen from 8 for a low energy, a wide gap and few dangling bonds. First the learned potential PET-MAD-S 1.6 quenched them from the melt at about 70 K/ps, with springs to keep hot anions from pairing. r²SCAN then aged each by keeping whichever of over 100 local disturbances lowered it, and r²SCAN+rVV10 relaxed it to zero stress. Plain r²SCAN then relaxed its atoms once more. Each site is a random Si atom of a cell. The film only relaxes about the defect, and isn't melted or annealed with it, so an impurity that was there during growth may be bonded otherwise. Our plane-wave PAW DFT code relaxed each charge at fixed volume and spin, first in r²SCAN (500 eV) from distorted starts and from the neighbouring charges' structures, and then in HSE06 (450 eV) from the best of those, at Γ. Spin–orbit coupling and zero-point motion are left out. Charged cells have Kumagai and Oba's correction, and vertical levels that of Gake et al., both in our own code, with the film's dielectric constants from perturbation theory in r²SCAN, at Γ in one to three of its cells.", "known_error": "In our tests, mostly on vacancies, H and main-group guests in oxides and nitrides, a site's thermodynamic level in HSE06 moved by 0.05 eV in VASP at the same structures (root mean square), by 0.2 in a cell four times as large, and by 0.2 with 60% more starts, which moved a mean of six sites by 0.1. Most hardly moved, and a few by 1 eV or more. Those starts moved HSE06's vertical levels by 0.4 eV, and formation energies in both HSE06 and r²SCAN by 0.2, apart from two sites in Si₃N₄. Where we compared them, HSE06's gaps of such cells lay from about 1.5 eV under measured ones (SiO₂ and AlN) to about 1 over (Nb₂O₅), so whether a level near an edge is in a real film's gap isn't settled.", "check_against_measurements": "In HSE06, eleven vertical levels in amorphous oxides were 0.9 eV from measured absorption, photoemission and detrapping energies (root mean square), which misses our bar of 0.6, though an absorption also has the attraction that these leave out. The error in a change was 1.2 eV, against 2.1 for predicting none. HSE06's thermodynamic levels in two silicate glasses failed against redox potentials in melts: under 80% of pairs were in order, and changes were worse than predicting none. A melt compensates each charge and these cells don't, and the errors follow the defect's charge, by about 1 eV for each unit.", "definitions": "A level is the Fermi level at which two relaxed charges are equal in energy, whatever barrier lies between them. A vertical level keeps the atoms of its first charge, and has no attraction between electron and hole. Each method's edges are its own highest filled and lowest empty levels of the same cell with nothing added. They can be tail states, and they and the film's own traps can lie on the miscoordinated atoms that a fast quench leaves. U is the level at which a charge gains an electron less that at which it loses one. It is given only at sites where every carrier is on or beside the defect, and the spin on the C changes in both steps with no bond between anions made or broken, so its mean needn't be the difference of the mean levels. A carrier counts as spread if under about half of it lies in a sphere of 15 atoms' volume. So small a cell can't hold a shallow, hydrogen-like state. A state with no unpaired electron is spin-restricted. Each method has its own state of each charge, which is the lowest that it found, except that one with a spread carrier has to be 0.7 eV lower to count, and one with a carrier trapped elsewhere 0.5 eV. Charges that weren't tried can be lower, as the film itself can trap further carriers. A bond is any contact within 0.45 Å of the covalent radii's sum that no third atom bridges at over 80°. Formation energies have the Fermi level at the method's own valence edge, and exchange atoms with graphite and Si. They leave out what the glass itself gained, where undoing the defect shows a gain. If the C held all the change, its formal valence would be the charge plus 4. An atom's spin or share is that in its Voronoi cell.", "charges_tried": ["+1", "0", "−1", "−2"], "site": "1 of 6", "place_angstrom": [10.12, 5.56, 3.99], "bonds_of_the_Si_that_was_there_in_r2scan": "O at 1.61, O at 1.63, O at 1.63, O at 1.63 Å", "the_host_cells_atoms_by_number_of_bonds_in_r2scan": {"O": {"2": 33, "3": 36, "4": 3}, "Si": {"4": 18}, "Zr": {"5": 2, "6": 8, "7": 8}}, "structure_before_relaxing_made_from_the_r2scan_host": {"lattice_angstrom": [[11.084, 0.265, -0.068], [0.266, 10.973, -0.042], [-0.077, -0.032, 11.637]], "positions_angstrom": {"O1": [9.82, 7.13, 3.69], "O2": [6.81, 10.39, -0.11], "O3": [0.65, 6.3, 7.88], "O4": [3.04, 5.74, 3.39], "O5": [5.1, 5.88, 1.93], "O6": [3.77, 9.4, 2.96], "O7": [9.84, 10.8, 1.28], "O8": [6.15, 8.23, 4.03], "O9": [10.54, 1.87, 10.4], "O10": [9.14, 4.56, 3.2], "O11": [3.61, 0.54, 6.44], "O12": [2.41, 5.33, 5.92], "O13": [9.44, 2.36, 5.81], "O14": [3.63, 9.75, 8.67], "O15": [0.62, 1.64, 1.38], "O16": [1.26, 1.11, 7.42], "O17": [5.19, 9.36, 6.3], "O18": [3.4, 1.99, 8.78], "O19": [8.19, 1.02, 10.53], "O20": [6.31, 7.93, 1.06], "O21": [9.7, 0.48, 8.25], "O22": [0.41, 2.14, 4.1], "O23": [9.75, 4.09, 0.67], "O24": [5.47, 8.5, 10.26], "O25": [9.22, 1.44, 3.34], "O26": [6.6, 11.03, 8.93], "O27": [5.15, 2.72, 3.49], "O28": [2.81, 7.47, 1.52], "O29": [5.91, 5.91, 10.99], "O30": [4.7, 3.52, 0.77], "O31": [2.58, 11.62, 3.25], "O32": [2.23, 10.15, 1.15], "O33": [3.21, 5.61, 11.14], "O34": [-0.2, 10.83, 5.17], "O35": [10.44, 7.26, 10.0], "O36": [5.66, 1.77, 10.92], "O37": [8.77, 8.61, 8.5], "O38": [7.02, 0.33, 2.56], "O39": [8.23, 7.01, 6.43], "O40": [6.8, 1.05, 5.56], "O41": [7.72, 5.67, 1.35], "O42": [0.64, 8.27, 0.5], "O43": [2.64, 7.86, 10.18], "O44": [11.5, 5.07, 9.98], "O45": [0.98, 8.96, 3.02], "O46": [5.12, 11.03, 4.19], "O47": [3.79, 7.74, 5.06], "O48": [10.28, 8.83, 6.35], "O49": [7.5, 3.05, 1.66], "O50": [4.28, 0.6, 1.42], "O51": [0.59, 4.91, 3.74], "O52": [8.47, 2.7, 8.61], "O53": [1.67, 10.47, 10.31], "O54": [1.19, 5.09, 0.95], "O55": [7.66, 9.38, 6.22], "O56": [7.71, 4.5, 6.45], "O57": [4.53, 4.56, 9.02], "O58": [5.95, 7.52, 7.99], "O59": [5.62, 3.04, 6.74], "O60": [8.12, 8.2, 10.94], "O61": [3.11, 2.89, 6.31], "O62": [2.38, 3.17, 2.58], "O63": [5.27, 5.6, 5.72], "O64": [3.52, 6.6, 7.83], "O65": [8.94, 9.84, 3.62], "O66": [9.41, 5.48, 8.22], "O67": [10.05, 5.34, 5.6], "O68": [1.21, 8.91, 8.28], "O69": [1.12, 7.1, 4.92], "O70": [1.86, 9.39, 5.95], "O71": [2.33, 3.05, 11.3], "O72": [10.15, 9.88, 10.37], "Si73": [9.38, 8.56, 10.0], "Si74": [1.81, 5.68, 4.46], "Si75": [3.42, 10.78, 2.12], "Si76": [9.24, 1.53, 9.41], "Si77": [8.89, 5.51, 6.68], "Si78": [2.78, 1.64, 7.34], "Si79": [8.79, 8.51, 6.91], "Si80": [6.32, 6.26, 0.89], "Si81": [6.64, 0.58, 10.47], "Si82": [10.74, 6.03, 8.91], "Si83": [1.71, 8.65, 1.64], "Si84": [10.19, 1.62, 4.61], "Si85": [8.52, 4.29, 1.71], "Si86": [2.29, 9.29, 9.44], "Si87": [1.38, 1.95, 2.82], "Si88": [8.92, 11.12, 2.53], "Si89": [6.65, 8.75, 11.36], "Zr90": [0.4, 3.31, -0.05], "Zr91": [5.95, 7.39, 5.97], "Zr92": [6.93, 10.21, 4.43], "Zr93": [1.34, 6.52, 11.27], "Zr94": [3.6, 9.84, 5.12], "Zr95": [5.77, 2.05, 1.76], "Zr96": [4.45, 6.58, 9.76], "Zr97": [10.69, 8.82, 4.27], "Zr98": [4.88, 1.88, 5.24], "Zr99": [4.35, 7.42, 3.09], "Zr100": [1.96, 7.36, 6.81], "Zr101": [3.2, 4.63, 1.51], "Zr102": [4.08, 3.05, 10.37], "Zr103": [0.37, 10.51, 7.14], "Zr104": [11.0, 0.06, 11.61], "Zr105": [4.13, 4.61, 6.97], "Zr106": [7.69, 2.56, 6.78], "Zr107": [5.52, 9.49, 8.31], "C108": [10.12, 5.56, 3.99]}}, "gap_in_hse06_ev": 5.65, "gap_in_r2scan_ev": 4.43, "levels": [{"charges": "+1/0", "above_valence_edge_in_hse06_ev": 0.76, "below_conduction_edge_in_hse06_ev": 4.89, "above_valence_edge_in_r2scan_ev": 0.07, "notes_on_hse06": ["Here the spin changes on the atoms beside the C, and hardly on the C itself."]}, {"charges": "0/−1", "above_valence_edge_in_hse06_ev": 4.88, "below_conduction_edge_in_hse06_ev": 0.77, "above_valence_edge_in_r2scan_ev": 3.98, "notes_on_hse06": ["Here a carrier lies mainly on the film's atoms beyond the defect's first neighbours at charge −1, in a trap that the film has anyway or that the defect made."]}, {"charges": "−1/−2", "above_valence_edge_in_hse06_ev": 4.97, "below_conduction_edge_in_hse06_ev": 0.68, "above_valence_edge_in_r2scan_ev": 4.01, "notes_on_hse06": ["Here a carrier lies mainly on the film's atoms beyond the defect's first neighbours at charge −1, in a trap that the film has anyway or that the defect made."]}], "vertical_levels": [{"from_charge": "+1", "to_charge": "0", "above_valence_edge_in_hse06_ev": 3.64, "below_conduction_edge_in_hse06_ev": 2.01}, {"from_charge": "−2", "to_charge": "−1", "above_valence_edge_in_hse06_ev": 1.12, "below_conduction_edge_in_hse06_ev": 4.53}], "states_in_hse06": [{"charge": "+1", "unpaired_electrons": 1, "carriers": "on or beside the defect", "lowest_of_the_charges_tried_at_fermi_levels": "below 0.76 eV", "formation_energy_in_r2scan_ev": 5.83, "correction_included_in_hse06_ev": 0.05, "bonds_of_the_added_C": "O at 1.23, O at 1.29, O at 1.33 Å", "atoms_with_most_spin": [{"atom": "O51", "spin": 0.85, "from_the_added_atom_angstrom": 2.5, "bonds": "Si at 1.63 Å"}], "other_minima": [{"uncorrected_energy_over_this_in_hse06_ev": -0.21, "unpaired_electrons": 1, "carriers": "some trapped elsewhere in the film"}, {"uncorrected_energy_over_this_in_hse06_ev": 0.21, "unpaired_electrons": 1}], "unpaired_electrons_tried_in_either_method": [1], "starts": {"HSE06": 4, "r²SCAN": 14}, "largest_force_ev_per_angstrom": 0.036, "relaxed_positions_of_atoms_that_moved_over_0.15_angstrom": {"O1": [9.68, 6.98, 3.45], "O2": [6.78, 10.57, -0.15], "O3": [1.06, 6.39, 8.48], "O4": [3.03, 5.69, 3.54], "O8": [6.02, 8.19, 4.27], "O10": [9.0, 4.81, 3.28], "O12": [2.35, 5.29, 6.12], "O14": [3.89, 10.09, 9.0], "O17": [4.78, 9.21, 6.64], "O18": [3.32, 2.58, 8.42], "O20": [6.29, 8.07, 1.15], "O23": [9.78, 4.07, 0.86], "O26": [6.6, 11.26, 8.86], "O27": [5.09, 2.57, 3.4], "O28": [2.97, 7.33, 1.59], "O30": [4.5, 3.52, 0.82], "O32": [2.2, 9.96, 1.19], "O33": [3.3, 5.44, 10.93], "O35": [10.13, 7.19, 9.82], "O36": [5.6, 1.94, 10.9], "O37": [8.51, 8.79, 8.58], "O38": [7.08, 0.16, 2.57], "O42": [0.86, 7.95, 0.26], "O43": [2.9, 7.88, 10.06], "O44": [11.24, 4.97, 9.99], "O45": [0.85, 8.56, 2.87], "O46": [5.14, 10.87, 4.34], "O47": [3.61, 7.68, 5.15], "O48": [10.12, 8.86, 6.46], "O49": [7.39, 3.2, 1.72], "O50": [4.3, 0.46, 1.45], "O51": [0.73, 4.59, 3.88], "O54": [1.31, 5.13, 0.73], "O55": [7.43, 9.46, 6.36], "O57": [4.76, 4.68, 8.96], "O58": [6.04, 7.51, 8.17], "O60": [8.13, 8.35, 11.1], "O61": [3.14, 2.87, 5.94], "O62": [2.18, 3.28, 2.46], "O64": [3.77, 6.68, 7.64], "O65": [9.05, 9.73, 3.68], "O66": [9.8, 5.48, 7.71], "O67": [9.82, 5.59, 5.14], "O68": [1.61, 9.07, 8.14], "O69": [0.96, 6.91, 5.06], "O70": [1.62, 9.27, 5.7], "O71": [2.2, 2.92, 11.0], "Si74": [1.8, 5.56, 4.62], "Si77": [8.84, 5.6, 6.44], "Si78": [2.72, 1.79, 7.13], "Si79": [8.62, 8.58, 6.98], "Si80": [6.33, 6.41, 0.96], "Si81": [6.61, 0.76, 10.42], "Si83": [1.73, 8.39, 1.53], "Si86": [2.53, 9.39, 9.48], "Si88": [8.98, 10.97, 2.53], "Si89": [6.66, 8.92, 11.46], "Zr91": [5.58, 7.31, 6.2], "Zr93": [1.5, 6.39, 10.82], "Zr96": [4.71, 6.66, 9.65], "Zr97": [10.89, 8.89, 4.4], "Zr101": [3.15, 4.81, 1.56], "Zr102": [3.98, 3.29, 10.36], "Zr105": [4.15, 4.43, 7.01], "Zr107": [5.68, 9.57, 8.42], "C108": [9.49, 5.84, 3.88]}}, {"charge": "0", "unpaired_electrons": 0, "lowest_of_the_charges_tried_at_fermi_levels": "above 0.76 eV and below 4.88 eV", "formation_energy_in_r2scan_ev": 5.89, "bonds_of_the_added_C": "O at 1.24, O at 1.29, O at 1.31 Å", "unpaired_electrons_tried_in_either_method": [0], "starts": {"HSE06": 1, "r²SCAN": 15}, "largest_force_ev_per_angstrom": 0.033, "relaxed_positions_of_atoms_that_moved_over_0.15_angstrom": {"O1": [9.93, 6.9, 3.29], "O3": [0.53, 6.34, 7.94], "O4": [2.74, 5.83, 3.4], "O6": [3.71, 9.4, 3.12], "O8": [6.01, 8.09, 4.02], "O10": [9.35, 4.77, 3.01], "O11": [3.97, 0.46, 6.75], "O12": [2.15, 5.17, 5.9], "O13": [9.94, 1.58, 5.99], "O14": [3.47, 9.8, 8.63], "O16": [1.47, 1.09, 7.34], "O17": [5.5, 9.39, 6.23], "O18": [3.47, 2.03, 8.92], "O21": [9.89, 0.39, 8.36], "O25": [9.14, 1.41, 3.47], "O27": [5.27, 2.63, 3.59], "O28": [3.0, 7.48, 1.45], "O29": [5.77, 5.97, 11.01], "O34": [0.2, 10.59, 4.62], "O37": [8.96, 8.48, 8.33], "O39": [7.21, 6.03, 6.94], "O40": [7.04, 0.78, 5.63], "O42": [0.77, 8.25, 0.38], "O45": [1.04, 8.61, 2.91], "O47": [3.69, 7.8, 5.24], "O48": [10.36, 9.15, 6.19], "O51": [0.24, 4.95, 3.87], "O52": [8.61, 2.6, 8.5], "O55": [7.79, 8.66, 5.95], "O56": [8.82, 4.13, 6.02], "O58": [5.46, 7.61, 8.01], "O59": [6.16, 3.05, 6.58], "O60": [8.0, 8.22, 10.71], "O61": [3.42, 2.79, 6.39], "O63": [4.98, 5.6, 5.55], "O64": [3.25, 6.47, 7.83], "O66": [9.32, 5.3, 8.36], "O67": [9.51, 6.76, 6.23], "O68": [1.07, 8.96, 8.29], "O69": [0.93, 7.13, 5.02], "O70": [1.97, 9.49, 6.1], "Si74": [1.58, 5.71, 4.51], "Si77": [8.69, 5.49, 6.85], "Si78": [3.0, 1.58, 7.46], "Si79": [9.12, 8.25, 6.75], "Si83": [1.84, 8.58, 1.54], "Si84": [10.4, 1.38, 4.45], "Si85": [8.51, 4.36, 1.57], "Zr92": [6.93, 10.02, 4.51], "Zr94": [3.73, 9.84, 5.26], "Zr97": [10.72, 8.85, 4.13], "Zr98": [5.17, 1.83, 5.37], "Zr99": [4.23, 7.38, 3.25], "Zr100": [1.8, 7.45, 6.89], "Zr102": [4.12, 3.22, 10.42], "Zr103": [0.37, 10.67, 6.94], "Zr105": [3.96, 4.73, 6.9], "Zr106": [8.06, 2.41, 6.63], "Zr107": [5.34, 9.64, 8.28], "C108": [10.18, 5.69, 3.35]}}, {"charge": "−1", "unpaired_electrons": 1, "carriers": "some trapped elsewhere in the film", "lowest_of_the_charges_tried_at_fermi_levels": "above 4.88 eV and below 4.97 eV", "formation_energy_in_r2scan_ev": 9.87, "correction_included_in_hse06_ev": 0.16, "bonds_of_the_added_C": "O at 1.24, O at 1.29, O at 1.32 Å", "atoms_with_most_spin": [{"atom": "Zr100", "spin": 0.34, "from_the_added_atom_angstrom": 4.9, "bonds": "O at 2.03, O at 2.18, O at 2.19, O at 2.26, O at 2.26, O at 2.34, O at 2.46 Å"}, {"atom": "Zr94", "spin": 0.18, "from_the_added_atom_angstrom": 6.6, "bonds": "O at 1.99, O at 2.07, O at 2.09, O at 2.11, O at 2.19, O at 2.23 Å"}, {"atom": "Zr107", "spin": 0.11, "from_the_added_atom_angstrom": 8.2, "bonds": "O at 1.95, O at 1.99, O at 2.06, O at 2.12, O at 2.27, O at 2.44 Å"}], "other_minima": [{"uncorrected_energy_over_this_in_hse06_ev": 0.51, "unpaired_electrons": 1}, {"uncorrected_energy_over_this_in_hse06_ev": 0.75, "unpaired_electrons": 1, "carriers": "on or beside the defect"}, {"uncorrected_energy_over_this_in_hse06_ev": 0.89, "unpaired_electrons": 1, "carriers": "on or beside the defect"}], "unpaired_electrons_tried_in_either_method": [1], "starts": {"HSE06": 4, "r²SCAN": 21}, "largest_force_ev_per_angstrom": 0.031, "relaxed_positions_of_atoms_that_moved_over_0.15_angstrom": {"O1": [10.04, 6.94, 3.35], "O3": [0.68, 6.51, 8.44], "O4": [2.79, 5.59, 3.58], "O5": [5.14, 5.97, 2.13], "O6": [3.72, 9.32, 3.26], "O7": [9.65, 10.81, 1.32], "O8": [5.99, 8.07, 4.13], "O9": [10.43, 2.12, 10.32], "O10": [9.36, 4.82, 3.09], "O11": [3.92, 0.49, 6.86], "O12": [2.12, 5.2, 6.13], "O13": [9.87, 1.74, 5.95], "O14": [3.44, 10.36, 9.17], "O15": [0.45, 1.44, 1.18], "O16": [1.43, 1.18, 7.25], "O17": [5.55, 9.48, 6.3], "O18": [3.46, 2.63, 8.5], "O20": [6.34, 8.09, 1.11], "O21": [9.89, 0.51, 8.38], "O22": [0.4, 2.14, 3.84], "O24": [5.26, 8.72, 10.34], "O28": [2.98, 7.23, 1.7], "O29": [5.77, 6.06, 11.16], "O30": [4.53, 3.59, 0.87], "O31": [2.56, 11.62, 2.96], "O32": [2.74, 9.76, 1.05], "O33": [3.23, 5.5, 10.94], "O34": [0.16, 10.69, 4.66], "O35": [10.0, 6.9, 10.12], "O36": [5.73, 1.91, 10.97], "O37": [8.91, 8.38, 8.31], "O38": [6.94, 0.26, 2.71], "O39": [7.3, 6.18, 7.09], "O40": [6.99, 0.87, 5.56], "O42": [0.92, 7.91, 0.27], "O43": [2.67, 7.97, 9.99], "O44": [11.42, 4.86, 9.94], "O45": [0.96, 8.75, 2.7], "O46": [5.09, 11.0, 4.34], "O47": [3.7, 7.74, 5.43], "O48": [10.32, 9.22, 6.25], "O49": [7.5, 3.19, 1.76], "O50": [4.47, 0.48, 1.6], "O51": [0.23, 4.93, 4.05], "O52": [8.35, 2.65, 8.39], "O53": [1.28, 10.36, 10.63], "O54": [1.26, 5.21, 0.72], "O55": [7.79, 8.65, 5.93], "O56": [8.58, 4.24, 5.81], "O57": [4.89, 4.71, 8.99], "O58": [5.42, 7.79, 8.11], "O59": [5.97, 3.1, 6.55], "O60": [7.76, 8.12, 10.64], "O61": [3.32, 2.76, 6.02], "O62": [1.98, 3.23, 2.06], "O63": [5.03, 5.6, 5.74], "O64": [3.34, 6.33, 7.97], "O66": [9.51, 5.1, 8.1], "O67": [9.6, 6.78, 6.2], "O68": [1.24, 9.22, 8.26], "O71": [2.32, 2.94, 10.96], "O72": [9.91, 9.57, 10.46], "Si73": [9.17, 8.3, 9.91], "Si74": [1.59, 5.65, 4.69], "Si75": [3.56, 10.59, 2.17], "Si76": [9.25, 1.68, 9.27], "Si77": [8.7, 5.52, 6.75], "Si78": [2.92, 1.74, 7.28], "Si79": [9.12, 8.26, 6.73], "Si80": [6.28, 6.43, 1.02], "Si82": [10.58, 5.85, 8.97], "Si83": [1.9, 8.42, 1.43], "Si84": [10.35, 1.47, 4.43], "Si86": [2.14, 9.51, 9.6], "Si87": [1.3, 1.84, 2.53], "Si88": [8.81, 11.06, 2.64], "Si89": [6.51, 8.86, 11.34], "Zr90": [0.54, 3.31, 0.03], "Zr91": [5.95, 7.35, 6.2], "Zr92": [6.9, 10.02, 4.54], "Zr93": [1.39, 6.41, 10.73], "Zr94": [3.7, 9.81, 5.4], "Zr96": [4.55, 6.73, 9.69], "Zr97": [10.92, 8.94, 4.18], "Zr98": [5.06, 1.85, 5.24], "Zr99": [4.23, 7.31, 3.44], "Zr100": [1.99, 7.5, 7.0], "Zr101": [3.1, 4.9, 1.52], "Zr102": [4.11, 3.38, 10.4], "Zr103": [0.36, 10.71, 6.93], "Zr104": [10.39, 0.21, 11.37], "Zr106": [7.91, 2.5, 6.48], "Zr107": [5.12, 9.81, 8.35], "C108": [10.22, 5.72, 3.45]}}, {"charge": "−2", "unpaired_electrons": 0, "carriers": "on or beside the defect", "lowest_of_the_charges_tried_at_fermi_levels": "above 4.97 eV", "formation_energy_in_r2scan_ev": 13.88, "correction_included_in_hse06_ev": 0.61, "bonds_of_the_added_C": "O at 1.38, O at 1.39, O at 1.45, Si at 2.02 Å", "other_minima": [{"uncorrected_energy_over_this_in_hse06_ev": 0.25, "unpaired_electrons": 0}], "unpaired_electrons_tried_in_either_method": [0, 2], "starts": {"HSE06": 2, "r²SCAN": 30}, "largest_force_ev_per_angstrom": 0.035, "relaxed_positions_of_atoms_that_moved_over_0.15_angstrom": {"O1": [9.81, 7.08, 3.89], "O3": [1.02, 6.12, 8.61], "O4": [2.85, 5.56, 3.51], "O6": [3.71, 9.34, 3.18], "O7": [9.65, 10.9, 1.15], "O9": [10.4, 2.06, 10.4], "O10": [9.08, 4.96, 3.42], "O11": [3.86, 0.51, 6.62], "O12": [2.09, 5.33, 6.01], "O13": [9.88, 1.65, 5.94], "O14": [3.44, 9.89, 8.71], "O15": [0.5, 1.38, 1.2], "O16": [1.42, 1.12, 7.33], "O17": [5.49, 9.39, 6.33], "O18": [3.54, 2.03, 8.83], "O21": [9.95, 0.51, 8.42], "O22": [0.45, 2.14, 3.9], "O23": [9.8, 4.04, 1.04], "O24": [5.29, 8.63, 10.27], "O26": [6.44, 11.08, 8.99], "O27": [5.01, 2.66, 3.56], "O28": [2.92, 7.27, 1.66], "O30": [4.49, 3.54, 0.85], "O31": [2.59, 11.64, 2.99], "O32": [2.61, 9.81, 1.02], "O33": [3.22, 5.49, 10.96], "O34": [0.31, 10.66, 4.67], "O35": [9.9, 6.9, 9.63], "O36": [5.74, 1.88, 11.03], "O37": [8.74, 8.68, 8.18], "O39": [8.14, 6.66, 6.48], "O40": [6.98, 0.92, 5.5], "O42": [0.87, 7.92, 0.16], "O44": [11.08, 4.81, 10.08], "O45": [0.79, 8.76, 2.57], "O47": [3.86, 7.73, 5.22], "O48": [10.25, 9.33, 6.1], "O49": [7.41, 3.28, 1.98], "O50": [4.44, 0.48, 1.53], "O51": [0.19, 5.04, 4.01], "O52": [8.4, 2.68, 8.44], "O53": [1.45, 10.36, 10.42], "O54": [1.21, 5.2, 0.74], "O55": [7.87, 8.87, 5.78], "O56": [8.44, 4.2, 5.81], "O57": [4.55, 4.65, 8.86], "O58": [5.74, 7.57, 8.06], "O59": [5.96, 3.06, 6.59], "O60": [7.82, 8.12, 10.58], "O61": [3.31, 2.88, 6.36], "O62": [1.95, 3.23, 2.07], "O64": [3.36, 6.64, 7.74], "O66": [9.97, 4.88, 7.59], "O67": [10.4, 7.04, 6.64], "O68": [1.02, 8.89, 8.32], "O69": [1.21, 7.29, 4.83], "O70": [2.01, 9.41, 6.18], "O71": [2.22, 3.02, 10.99], "O72": [9.99, 9.52, 10.37], "Si73": [9.16, 8.35, 9.7], "Si74": [1.57, 5.72, 4.52], "Si75": [3.52, 10.62, 2.1], "Si76": [9.24, 1.65, 9.3], "Si77": [9.37, 5.54, 6.14], "Si78": [2.93, 1.63, 7.4], "Si79": [9.12, 8.18, 6.67], "Si82": [10.64, 5.69, 8.79], "Si83": [1.8, 8.42, 1.37], "Si84": [10.44, 1.4, 4.44], "Si85": [8.53, 4.46, 1.95], "Si86": [2.13, 9.28, 9.46], "Si87": [1.31, 1.84, 2.55], "Zr90": [0.41, 3.31, 0.15], "Zr91": [6.18, 7.4, 6.04], "Zr93": [1.34, 6.3, 10.74], "Zr94": [3.74, 9.76, 5.28], "Zr96": [4.48, 6.66, 9.62], "Zr97": [10.72, 8.85, 4.06], "Zr98": [5.04, 1.83, 5.33], "Zr99": [4.29, 7.36, 3.29], "Zr100": [1.64, 7.35, 6.93], "Zr101": [3.08, 4.87, 1.48], "Zr102": [4.01, 3.23, 10.39], "Zr103": [0.34, 10.65, 6.91], "Zr104": [10.54, 0.12, 11.28], "Zr105": [4.02, 4.79, 6.89], "Zr106": [7.92, 2.54, 6.52], "Zr107": [5.31, 9.61, 8.35], "C108": [9.92, 5.74, 4.21]}}]}